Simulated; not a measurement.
{"formula": "Pd2AuZn4", "space_group": "I4/mmm", "property": "Bader charges", "method": {"name": "r²SCAN, with Bader's analysis of the density", "program": "our DFT code", "known_error": "In our tests on over 100 crystals, our DFT code's and VASP's mean charges of an element differed by 0.01 e in the median, and by about 0.3 e at most, in perchlorates, where our DFT code's match a calculation with all the electrons."}, "notes": ["A Bader charge is not an oxidation state: in a salt it's usually smaller, and in an alloy it also counts how the atoms share the space.", "Our own script averages the atoms' charges, and gives any maximum of the density on a bond between two like atoms of a non-metal or metalloid to those atoms.", "Electrons between the atoms, as in an electride, count as an atom's unless the density has a maximum there.", "The values leave out spin–orbit coupling."], "values": {"mean_charges_e": {"Pd": -0.56, "Au": -0.73, "Zn": 0.46}, "mean_basin_volumes_Å3": {"Pd": 18.3, "Au": 20.7, "Zn": 13.3}}, "structure": {"cell": {"a": 6.117, "c": 5.914}, "sites": [["Pd", "4c", 0, 0.5, 0], ["Au", "2a", 0, 0, 0], ["Zn", "8f", 0.25, 0.25, 0.25]], "relaxed_in": "r²SCAN", "starting_structure": "a calculated one from the Alexandria database"}, "ground_state": {"method": "r²SCAN", "program": "our DFT code", "energy_above_hull_meV_per_atom": 59, "magnetic_order": "none"}, "run_times": {"this_property": ["Our DFT code, r²SCAN single point with Bader charges (7 atoms, 768 k-points): 16 s on 4 vCPUs (AMD EPYC)."]}}